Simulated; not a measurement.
{"material": "Ag(111) on CaF₂(111) (fluorite structure)", "family": "metal films on oxides and halides", "design": {"metal": "Ag(111)", "substrate": "CaF2(111)"}, "interface": "Ag(111) on CaF₂(111) (fluorite structure)", "metal_structure": "fcc", "model": "A clean film on a clean face, at 0 K. It is strained to a common cell with at least six of its atoms to a layer, and never to a smaller one or a multiple of that, even where the two lattices match, so it usually meets the face at many different sites. The work of adhesion is the work to part them, or twice the metal's surface energy if that is less. The contact angle follows from it by the Young–Dupré equation.", "method": "r²SCAN+rVV10 with PAW at 450 eV, in the DFT code. The learned potential PET-MAD searched for the face's reconstruction and the film's placing, and DFT relaxed the lowest that it found, with the ceramic's lower half held and the film's outer layers rigid. There is no dipole correction. Each material's crystal and surface energy, and an insulator's band edges, were calculated once beforehand, and aren't among this design's timed runs.", "check_against_measurements": {"summary": "The work of adhesion was compared with published wetting, mostly read at second hand (Harding 1970, Ogino 1973, Li 1992, Gladkikh 2015, and others). Nearly all is of liquid drops, whose works were divided by 0.78, the median ratio of the liquids' measured tensions to the calculated surface energies. On 46 pairs, changes were 0.73 J/m² off, against 0.84 for predicting none, but changes of substrate alone were no better than predicting none, and Fe, Co and Ni on silica came out about 1 J/m² too low. So the least change is supported only for a change of metal. A single contact angle, fitted to all pairs, does better, at 0.60. Pairs that reacted in the laboratory were left out, though some are allowed here, such as Ti on MgO. The angle was not scored, and the height and the barrier are unchecked. Three pairs that were found later, on Y₂O₃ and BaTiO₃, were missed by 0.4 to 0.6 J/m², and leave those figures nearly as they are. Only 16 of the listed crystals were compared, so the rest are unchecked, as are films of Sb, Bi and compounds.", "properties": {"work of adhesion": {"bar": "missed, with an error in a change of 0.73 J/m² where at most 0.45 was allowed, and 73% of signs right where 80% were needed", "least_change_taken_as_resolved": "0.8 J/m²"}}, "failed": {"a work of adhesion's change between two substrates": "an error in a change of 0.68 J/m², against a bar of 0.45 and 0.60 for predicting no change"}}, "work_of_adhesion_J_per_m2": 0.4, "work_to_part_J_per_m2": 0.4, "work_to_part_before_sides_relax_J_per_m2": 0.4, "work_to_part_by_PET_MAD_J_per_m2": 0.28, "contact_angle_degrees": 132, "metal_surface_energy_J_per_m2": 1.24, "ceramic_surface_energy_mean_of_both_faces_J_per_m2": 0.6, "first_layer_above_highest_ceramic_atom_angstrom": 2.71, "first_layer_to_nearest_ceramic_atom": {"Ag–F": {"least_angstrom": 2.77, "mean_angstrom": 3.07}, "Ag–Ca": {"least_angstrom": 3.56, "mean_angstrom": 3.76}}, "area_angstrom2": 50.8, "film_principal_strains": [0.0046, 0.0046], "angle_as_laid_between_film_shortest_in_plane_bond_and_face_shortest_repeat_degrees": 19.1, "k_mesh": [4, 4, 1], "electron_barrier_with_HSE06_edges_eV": 3.81, "ceramic_HSE06_gap_on_its_mesh_eV": 9.53, "barrier_range_over_the_middle_atoms_eV": 0.04, "barrier_definition": "The bulk's HSE06 conduction edge, lined up on the electrostatic potential at the slab's middle atoms, less the slab's r²SCAN+rVV10 Fermi level. The range is the span of those atoms' line-ups. That span is between single sites of a thin, relaxed slab, and isn't the mean's error. In 101 test designs the innermost atoms alone moved the mean by at most about 0.25 eV.", "bulk_HSE06_and_r2SCAN_edges_seconds_on_16_CPUs": 4, "structure_relaxed_by_PET_MAD": {"cell_angstrom": [[7.66, 0.0, 0.0], [3.83, 6.633, 0.0], [0.0, 0.0, 28.715]], "elements": ["F", "F", "F", "F", "Ca", "Ca", "Ca", "Ca", "F", "F", "F", "F", "F", "F", "F", "F", "Ca", "Ca", "Ca", "Ca", "F", "F", "F", "F", "F", "F", "F", "F", "Ca", "Ca", "Ca", "Ca", "F", "F", "F", "F", "Ag", "Ag", "Ag", "Ag", "Ag", "Ag", "Ag", "Ag", "Ag", "Ag", "Ag", "Ag", "Ag", "Ag", "Ag", "Ag", "Ag", "Ag", "Ag", "Ag", "Ag", "Ag", "Ag", "Ag", "Ag", "Ag", "Ag", "Ag"], "positions_angstrom": [[3.834, 2.212, 5.5], [5.749, 5.528, 5.5], [7.664, 2.212, 5.5], [9.579, 5.528, 5.5], [1.916, 1.104, 6.313], [3.831, 4.42, 6.313], [5.746, 1.104, 6.313], [7.661, 4.42, 6.313], [3.832, 6.633, 7.116], [1.917, 3.316, 7.116], [7.662, 6.633, 7.116], [5.747, 3.316, 7.116], [1.916, 1.105, 8.659], [3.83, 4.422, 8.659], [5.745, 1.105, 8.659], [7.66, 4.422, 8.659], [0.0, 0.0, 9.454], [1.915, 3.317, 9.454], [3.83, 0.0, 9.454], [5.745, 3.317, 9.454], [3.83, 2.213, 10.301], [5.747, 5.526, 10.3], [7.662, 2.215, 10.301], [9.571, 5.528, 10.301], [11.489, 6.634, 11.857], [9.58, 3.317, 11.873], [7.656, 6.641, 11.868], [5.742, 3.31, 11.867], [3.83, 2.211, 12.616], [5.744, 5.528, 12.61], [7.657, 2.211, 12.612], [9.572, 5.528, 12.613], [1.897, 1.108, 13.505], [3.846, 4.435, 13.506], [5.749, 1.088, 13.505], [7.655, 4.427, 13.501], [12.677, 7.793, 16.074], [9.921, 6.872, 16.09], [14.852, 5.895, 16.117], [12.098, 4.945, 16.082], [13.206, 10.643, 16.13], [18.132, 9.698, 16.133], [15.397, 8.744, 16.196], [14.296, 7.472, 18.502], [11.57, 6.533, 18.455], [8.835, 5.591, 18.486], [13.75, 4.639, 18.484], [14.85, 10.332, 18.507], [12.121, 9.368, 18.485], [17.049, 8.426, 18.511], [15.948, 7.162, 20.862], [13.212, 6.214, 20.862], [10.476, 5.267, 20.862], [7.741, 4.319, 20.862], [16.495, 10.005, 20.862], [13.759, 9.057, 20.862], [11.023, 8.11, 20.862], [12.665, 7.794, 23.215], [9.929, 6.846, 23.215], [14.853, 5.898, 23.215], [12.118, 4.951, 23.215], [13.212, 10.637, 23.215], [18.136, 9.689, 23.215], [15.4, 8.741, 23.215]]}, "structure_relaxed_by_DFT": {"cell_angstrom": [[7.66, 0.0, 0.0], [3.83, 6.633, 0.0], [0.0, 0.0, 28.715]], "elements": ["F", "F", "F", "F", "Ca", "Ca", "Ca", "Ca", "F", "F", "F", "F", "F", "F", "F", "F", "Ca", "Ca", "Ca", "Ca", "F", "F", "F", "F", "F", "F", "F", "F", "Ca", "Ca", "Ca", "Ca", "F", "F", "F", "F", "Ag", "Ag", "Ag", "Ag", "Ag", "Ag", "Ag", "Ag", "Ag", "Ag", "Ag", "Ag", "Ag", "Ag", "Ag", "Ag", "Ag", "Ag", "Ag", "Ag", "Ag", "Ag", "Ag", "Ag", "Ag", "Ag", "Ag", "Ag"], "positions_angstrom": [[3.834, 2.212, 5.5], [5.749, 5.528, 5.5], [7.664, 2.212, 5.5], [9.579, 5.528, 5.5], [1.916, 1.104, 6.313], [3.831, 4.42, 6.313], [5.746, 1.104, 6.313], [7.661, 4.42, 6.313], [3.832, 6.633, 7.116], [1.917, 3.316, 7.116], [7.662, 6.633, 7.116], [5.747, 3.316, 7.116], [1.916, 1.105, 8.659], [3.83, 4.422, 8.659], [5.745, 1.105, 8.659], [7.66, 4.422, 8.659], [0.0, 0.0, 9.454], [1.915, 3.317, 9.454], [3.83, 0.0, 9.454], [5.745, 3.317, 9.454], [3.83, 2.211, 10.25], [5.747, 5.526, 10.25], [7.66, 2.214, 10.251], [9.572, 5.527, 10.251], [11.49, 6.633, 11.794], [9.582, 3.314, 11.804], [7.657, 6.641, 11.803], [5.74, 3.311, 11.804], [3.83, 2.211, 12.595], [5.746, 5.528, 12.588], [7.658, 2.211, 12.589], [9.575, 5.526, 12.589], [1.9, 1.105, 13.388], [3.838, 4.433, 13.387], [5.752, 1.092, 13.385], [7.659, 4.424, 13.368], [12.661, 7.812, 16.061], [9.911, 6.881, 16.074], [14.84, 5.916, 16.104], [12.091, 4.964, 16.068], [13.193, 10.656, 16.107], [18.119, 9.714, 16.11], [15.386, 8.761, 16.153], [14.294, 7.482, 18.442], [11.565, 6.542, 18.41], [8.831, 5.598, 18.431], [13.745, 4.647, 18.431], [14.845, 10.339, 18.445], [12.115, 9.377, 18.429], [17.042, 8.435, 18.447], [15.954, 7.151, 20.761], [13.219, 6.203, 20.761], [10.483, 5.256, 20.761], [7.747, 4.308, 20.761], [16.501, 9.994, 20.761], [13.766, 9.046, 20.761], [11.03, 8.099, 20.761], [12.672, 7.783, 23.114], [9.936, 6.835, 23.114], [14.86, 5.888, 23.114], [12.124, 4.94, 23.114], [13.219, 10.626, 23.114], [18.143, 9.678, 23.114], [15.407, 8.73, 23.114]]}, "run_times": ["search of a film's placings with PET-MAD (64 atoms): 33 s on 16 vCPUs (AMD EPYC).", "r²SCAN+rVV10 relaxation of a slab, 5 runs (28 to 64 atoms): 28 to 164 s each on 16 vCPUs (AMD EPYC, Intel Xeon).", "r²SCAN+rVV10 levels of a slab (64 atoms): 40 s on 16 vCPUs (AMD EPYC)."]}